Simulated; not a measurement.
{"formula": "Sr2Pt4ZnGa3", "space_group": "P-4m2", "property": "optical response and colour of a metal", "method": {"name": "r²SCAN", "program": "dft", "known_error": "In our tests on 21 metals, its reflectance near 633 nm missed the measured one by 4 percentage points in the median, but by 19 to 28 in copper, TiN and AuAl₂, and in an earlier test by 38 in VN."}, "notes": ["The spectrum is that of independent particles, without local fields or spin–orbit coupling. The free electrons' damping isn't calculated, but taken as 0.1 eV. The transitions between bands are smeared by 0.1 eV, and their lifetimes, which would smooth peaks and dips, are left out.", "A reflectance is a flat surface's at normal incidence, and the colour is that of its mirror reflection in daylight. They and ε are means over polarisations. The film is free-standing and has that mean ε, and the sunlight is AM1.5G. The sphere is far smaller than the wavelength, and a value for a range is a mean over photon energy.", "The lowest plasmon is taken as the first energy at which ε₁ rises through zero with an ε₂ under 2, or under 5 if that zero is sharp. The strongest peak of energy loss can lie far higher. Over 8 eV ε₁ often grazes zero, so the plasmon can be many eV wide, and another zero could have counted. Its energy hasn't been tested against measurement."], "structure": {"cell": {"a": 4.378, "c": 10.264}, "sites": [["Sr", "2g", 0, 0.5, 0.2488], ["Pt", "1a", 0, 0, 0], ["Pt", "1b", 0.5, 0.5, 0], ["Pt", "2g", 0, 0.5, 0.6304], ["Zn", "1c", 0.5, 0.5, 0.5], ["Ga", "1d", 0, 0, 0.5], ["Ga", "2g", 0, 0.5, 0.8758]], "relaxed_in": "r²SCAN", "starting_structure": "a calculated one from the Alexandria database"}, "values": {"unscreened_plasma_energy_of_free_electrons_eV": 4.69, "least_unscreened_plasma_energy_over_polarisations_eV": 3.66, "polarisation_of_plasmon_and_onset": "across c", "lowest_plasmon_eV": 12.35, "interband_onset_eV": null, "reflectance_percent": {"450 nm": 50, "550 nm": 58, "633 nm": 63, "650 nm": 63}, "permittivity_at_633_nm": {"ε1": -9.0, "ε2": 13}, "interband_ε2": {"0.5 eV": 62, "0.75 eV": 64, "1 eV": 37, "1.25 eV": 25, "1.5 eV": 17, "2 eV": 13, "3 eV": 8.2, "5 eV": 4.3}, "plasmonic_quality_−ε1/ε2_at_633_nm": 0.67, "colour_CIELAB": {"L*": 82, "a*": -2, "b*": 8, "C*": 8}, "sunlight_absorbed_by_an_opaque_piece_percent": 34, "daylight_through_a_10_nm_film_percent": 34, "width_of_hyperbolic_range_eV": 0.0, "absorption_of_a_small_sphere_in_water_um2_per_um3": {"400 to 700 nm": 26, "700 to 1350 nm": 5.4}, "mean_interband_ε2_from_800_to_2500_nm": 40}, "ground_state": {"method": "r²SCAN", "program": "dft", "energy_above_hull_meV_per_atom": 0, "magnetic_order": "none"}, "notes_on_the_results": {"notes": ["The free electrons' plasma energy is 4.69 eV (5.1 across c and 3.7 along c). The plasmon is given for light polarised across c, where the crystal conducts best. That polarisation's ε₁ first rises through zero at 5.18 eV, but with an ε₂ of 3.8 that is too damped to count as a plasmon. With such a loss a zero counts only if its width is under a fifth of its energy, and this one's width is 3.87 eV. The lowest zero that is sharp, or has little loss, is the plasmon at 12.35 eV.", "For light polarised across c, the ε₂ of the transitions between bands is already over 1 at 0.3 eV, the lowest energy that is looked at, so no onset is given. A clear window, in which it stays under 1 just above the plasmon, is looked for only where the plasmon lies under 5 eV.", "At 633 nm, by axis, ε is −5.2 + 13i across c and −17 + 14i along c. Depending on the polarisation, it reflects 56% across c and 75% along c, a contrast of 19 points.", "The absorption of a small sphere of it in water has no strong, clear peak between 0.5 and 5 eV, but rises to 74 μm² per μm³ by 5 eV. The sphere's plasmon needs ε₁ near −3.5 and a small ε₂.", "From 5.99 eV to 7.31 eV, ε₁ is negative for one polarisation and positive for another, and that is the widest of several such stretches. But to count as hyperbolic it has to be larger in size than ε₂ in both, and no such range is 0.05 eV wide. Within that stretch it comes nearest at 6.63 eV, where ε is 0.50 + 3.5i across c and −0.53 + 3.7i along c."]}, "run_times": {"this_property": ["r²SCAN single point with independent-particle optics (10 atoms, 294 k-points, 147-point k-mesh for the optics, 164 bands, k·p interpolation between the k-points): 97 s on 4 vCPUs (AMD EPYC)."]}}